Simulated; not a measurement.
{"formula": "La2YMg9", "space_group": "R-3m", "property": "plasma frequency and Fermi velocity", "method": {"name": "r²SCAN", "program": "The DFT code and BoltzTraP2 26.3.1", "known_error": "In our tests on 28 metals, its plasma frequencies missed the measured ones by 13% in the median and were mostly too high, most of all in the magnets Fe and FeSn, at 1.7 and 2.6 times the measured."}, "notes": ["BoltzTraP2 interpolated the bands from 512 irreducible k-points. The sums over the Fermi surface are at 300 K, without spin–orbit coupling. The plasma frequency is Drude's, unscreened. All electrons are taken to have one mean free path λ, which isn't calculated. Correlations that make electrons heavier are left out."], "structure": {"cell": {"a": 6.099, "c": 29.841}, "sites": [["La", "6c", 0, 0, 0.1439], ["Y", "3a", 0, 0, 0], ["Mg", "3b", 0, 0, 0.5], ["Mg", "6c", 0, 0, 0.334], ["Mg", "18h", 0.1654, 0.8346, 0.2515]], "relaxed_in": "r²SCAN", "starting_structure": "a calculated one from the Alexandria database"}, "values": {"plasma_frequency_eV": 3.23, "rms_fermi_velocity_1e5_m_per_s": 3.75, "resistivity_times_mean_free_path_1e-16_ohm_m2": 18.9, "lowest_plasma_frequency_eV": 3.17, "highest_plasma_frequency_eV": 3.25, "resistivity_times_mean_free_path_along_best_axis_1e-16_ohm_m2": 18.6, "resistivity_times_mean_free_path_along_worst_axis_1e-16_ohm_m2": 19.4}, "ground_state": {"method": "r²SCAN", "program": "dft", "energy_above_hull_meV_per_atom": 59, "magnetic_order": "none"}, "notes_on_the_results": {"notes": ["The plasma frequency is 3.25 eV in the ab plane and 3.17 along c, with a root mean square of 3.23. On their own k-mesh, these sums have 0.76 states per eV and atom at the Fermi level.", "The resistivity times λ is 18.6 × 10⁻¹⁶ Ω m² in the ab plane and 19.4 along c, with a harmonic mean of 18.9."]}, "run_times": {"this_property": ["r²SCAN single point with band energies, 7 runs (12 atoms, 196 k-points): from 8 s (bands at 35 k-points) to 25 s (bands at 320 k-points) on 16 vCPUs (AMD EPYC), summing to 2.1 min.", "BoltzTraP2, band interpolation and Boltzmann transport, 4 runs (12 atoms, 7 bands): from 3 s (35 irreducible k-points) to 4 s (512 irreducible k-points) on 4 vCPUs (AMD EPYC), summing to 13 s.", "Together these used 35 vCPU-minutes."]}}